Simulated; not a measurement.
{"formula": "Cs2Mg2BiP", "space_group": "P4mm", "property": "band gap", "method": {"name": "HSE06, without phonons or spin–orbit coupling, but for the values that name the coupling", "program": "dft", "known_error": "In our tests on 56 compounds of Tl, Pb or Bi, HSE06 without spin–orbit coupling missed the measured gap by 0.5 eV on average, and was usually too wide."}, "notes": ["The change that spin–orbit coupling makes to the gap is from HSE06 made self-consistent with it.", "In our tests on 16 gaps under 4 eV, HSE06 with the coupling was 0.2 eV narrower than measured on average, and it can be 1 eV narrower in an ionic crystal."], "values": {"band_gap_eV": 1.37, "gap_type": "indirect", "valence_top_at": "Z", "conduction_bottom_at": "Γ", "least_direct_gap_eV": 1.45, "least_direct_gap_at": "Γ", "band_gap_with_spin_orbit_eV": 0.89, "least_direct_gap_with_spin_orbit_eV": 0.97}, "structure": {"cell": {"a": 4.736, "c": 8.729}, "sites": [["Cs", "1a", 0, 0, 0], ["Cs", "1b", 0.5, 0.5, 0.2756], ["Mg", "2c", 0.5, 0, 0.663], ["Bi", "1a", 0, 0, 0.466], ["P", "1b", 0.5, 0.5, 0.8147]], "relaxed_in": "r²SCAN+rVV10", "starting_structure": "a calculated one from the Open Quantum Materials Database"}, "ground_state": {"method": "r²SCAN+rVV10", "program": "dft", "energy_above_hull_meV_per_atom": 43, "band_gap_eV": 1.08, "band_gap_with_spin_orbit_eV": 0.64, "magnetic_order": "none"}, "run_times": {"this_property": ["HSE06 single point with band energies, 2 runs (6 atoms): 8 s (18 k-points, bands at 1 k-point) and 12 s (72 k-points, bands at 3 k-points) on 16 vCPUs (Intel Xeon).", "HSE06+SOC single point with band energies (6 atoms, 18 k-points, bands at 1 k-point): 38 s on 16 vCPUs (Intel Xeon).", "Together these used 15 vCPU-minutes."]}}